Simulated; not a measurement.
{"formula": "BaSnO3", "space_group": "Pm-3m", "property": "the band gap in LAK, TASK, mTASK or HLE17, semilocal stand-ins for a hybrid", "method": {"name": "a meta-GGA made for gaps, starting from the crystal as relaxed in r²SCAN", "program": "VASP 6.6.1", "settings": {"functional": "mTASK"}, "run_in": "mTASK", "in_general": "Each meta-GGA is self-consistent on the ground state's structure and magnetic order, without spin–orbit coupling. In our tests against measured gaps, mean errors for s–p semiconductors and wide-gap insulators were: TASK +0.1 and −0.5 eV, mTASK +0.4 and +0.5, LAK −0.2 and −2.4, HLE17 −0.3 and −1.7, and r²SCAN −0.6 and −2.5. All were low for oxides with empty d shells, and TASK averaged −0.7 in oxides and fluorides. VASP gives the levels, and our own scripts find the band edges. Any check in GPAW calls Libxc through a wrapper of our own for LAK and HLE17, and makes some of its PAW files afresh."}, "structure": {"cell": {"a": 4.131}, "sites": [["Ba", "1a", 0, 0, 0], ["Sn", "1b", 0.5, 0.5, 0.5], ["O", "3c", 0, 0.5, 0.5]], "relaxed_in": "r²SCAN", "starting_structure": "a measured one from the Crystallography Open Database"}, "values": {"band_gap_in_mTASK_in_eV": 2.32, "excess_of_the_least_direct_gap_over_the_band_gap_in_mTASK_in_eV": 0.48}, "notes_on_the_results": {"notes": ["Band gap in mTASK, by VASP, on the structure that r²SCAN gave: 2.32 eV, indirect, from R to Γ. The least direct gap is 2.79 eV, at Γ.", "Band gap in r²SCAN itself, by our DFT code in the ground state: 1.56 eV, indirect, from R to Γ."]}, "run_times": {"this_calculation": ["VASP, mTASK ground state and band-edge search (5 atoms, 128 k-points): 38 s on 16 vCPUs (AMD EPYC)."]}}